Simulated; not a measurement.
{"formula": "SrAg2Te2", "space_group": "Pnma", "property": "relaxed structure and formation energy", "method": {"name": "r²SCAN+rVV10", "program": "dft"}, "notes": ["A learned potential took the relaxation's first steps, and DFT finished it. No distortion of lower symmetry was looked for, except any that an order of spins or orbitals brings, so the crystal may be unstable against one.", "The values with spin–orbit coupling rest on a further run, with no atom moved. All the others leave it out.", "The hull is built from a list of measured and predicted phases of these elements, in the same method. Most of those were relaxed by a learned potential and then loosely by DFT, which in a few left the potential's cell as it was.", "In our tests the cohesive energies of 22 transition metals missed by 0.4 eV per atom on average, and a compound carries its elements' errors in proportion.", "A label such as Ag1 counts that element's sites, in the structure's order.", "The formation energy is relative to fcc Ag, fcc Sr (ferromagnetic in r²SCAN+rVV10, unlike the real metal; the moments lower that metal by about 8 meV per Sr atom) and trigonal Te.", "r²SCAN+rVV10 puts Cu's and Ag's filled d levels too high, so such a compound's gap is typically 0.6 to 1.1 eV too narrow, and can close.", "With spin–orbit coupling a gap in r²SCAN+rVV10 is usually too narrow, so it needn't be nearer the real one than the gap without."], "caution": "Some of these results are doubtful; see the notes after them.", "structure": {"cell": {"a": 10.874, "b": 4.522, "c": 11.517}, "sites": [["Ag", "4c", 0.0461, 0.25, 0.056], ["Ag", "4c", 0.0584, 0.25, 0.5623], ["Sr", "4c", 0.2566, 0.25, 0.2963], ["Te", "4c", 0.302, 0.25, 0.0088], ["Te", "4c", 0.485, 0.25, 0.6987]], "relaxed_in": "r²SCAN+rVV10", "before_relaxation": {"source": "a guess, made by putting other elements into another crystal's structure, and relaxing or resizing it with learned potentials", "space_group": "Pnma", "cell": {"a": 10.977, "b": 4.536, "c": 11.613}, "sites": [["Ag", "4c", 0.0501, 0.25, 0.0547], ["Ag", "4c", 0.0606, 0.25, 0.5676], ["Sr", "4c", 0.2538, 0.25, 0.2943], ["Te", "4c", 0.3044, 0.25, 0.0087], ["Te", "4c", 0.4867, 0.25, 0.6971]]}}, "values": {"formation_energy_eV_per_atom": -0.821, "energy_above_hull_meV_per_atom": 44, "cohesive_energy_eV_per_atom": 3.48, "band_gap_eV": 1.09, "gap_is_direct": true, "least_direct_gap_eV": 1.09, "density_g_per_cm3": 6.55, "volume_Å3_per_atom": 28.31, "magnetic_order": "none", "formation_energy_with_spin_orbit_eV_per_atom": -0.814, "band_gap_with_spin_orbit_eV": 0.97, "least_direct_gap_with_spin_orbit_eV": 0.97, "dimensions_of_bonding": 3, "is_polar": false, "nearest_neighbours_Å": {"Ag–Ag": 2.79, "Ag–Te": 2.79, "Sr–Te": 3.35}, "neighbours": {"Ag1": "2 Ag at 2.79 Å, 4 Te (2 at 2.82, 1 at 2.83 and 1 at 3.01 Å) and 2 Sr at 3.58 and 3.59 Å", "Ag2": "4 Te (2 at 2.79, 1 at 2.87 and 1 at 2.91 Å) and 2 Ag at 2.96 Å [AgTe₄, with angles of 90, 108, 111 and 117°]", "Sr": "7 Te at 3.35 to 3.64 Å and 2 Ag at 3.58 and 3.59 Å", "Te1": "4 Ag (2 at 2.79, 1 at 2.83 and 1 at 2.91 Å) and 3 Sr (1 at 3.35 and 2 at 3.39 Å)", "Te2": "4 Ag (2 at 2.82, 1 at 2.87 and 1 at 3.01 Å) and 4 Sr (2 at 3.61 and 2 at 3.64 Å)"}, "lowest_mixture_of_other_formulas": [{"formula": "Ag2Te", "space_group": "P2_1/c", "share_of_atoms": 0.6, "formation_energy_eV_per_atom": -0.081, "structure_is_from": "the Materials Project"}, {"formula": "SrTe", "space_group": "Fm-3m", "share_of_atoms": 0.4, "formation_energy_eV_per_atom": -2.04, "structure_is_from": "the Materials Project"}], "energy_above_that_mixture_meV_per_atom": 44}, "notes_on_the_results": {"notes": ["Through its 4 Te, Ag1 shares a face with 1 Sr, edges with 2 Ag and 3 Sr, and corners with 8 Ag (Ag–Te–Ag 107 to 175°) and 6 Sr. Through its 4 Te, Ag2 shares edges with 2 Ag and 5 Sr, and corners with 8 Ag (Ag–Te–Ag 108 to 175°) and 3 Sr. Through its 7 Te, Sr shares faces with 1 Ag and 2 Sr, edges with 8 Ag and 2 Sr, and corners with 9 Ag and 8 Sr.", "Another structure of this formula, one from OQMD in space group P-3m1, lies 23 meV per atom below the crystal. That structure has a formation energy of −0.844 eV per atom and 29.0 Å³ per atom, and is listed with 5 atoms in its primitive cell. On its own mesh of k-points, that structure's gap is 1.4 eV in r²SCAN+rVV10.", "The relaxed crystal is itself among the listed phases, one built by analogy with a form of BaAg₂Te₂.", "No moments survive from a start with parallel spins.", "The band gap is direct, at Γ.", "Its band edges weren't searched for again with spin–orbit coupling, so its gap with that may be too wide."], "on_the_method": {"known_error": "On compounds with a large volume per atom in our tests, it missed measured formation enthalpies by 0.06 eV per atom and volumes by 1.7% on average. Its competing phases and elements may have used any of our builds. Put on one zero, their energies agreed within 0.13 meV per atom in nine of ten, but about one magnetic run in fifty ended in another state."}}, "run_times": {"relaxation_and_ground_state": ["The learned potential PET-MAD, first guess at the structure, which DFT may not use (20 atoms): 10 s on 4 vCPUs (AMD EPYC).", "r²SCAN+rVV10 single point, 2 runs (20 atoms): 16 s (12 k-points) and 37 s (20 k-points, spin-polarised) on 4 vCPUs (Intel Xeon).", "r²SCAN+rVV10 single point (20 atoms, 72 k-points): 10 s on 16 vCPUs (AMD EPYC).", "r²SCAN+rVV10 relaxation (20 atoms, 20 k-points, 6 steps): 14 s on 16 vCPUs (AMD EPYC).", "r²SCAN+rVV10 single point with band energies, 2 runs (20 atoms, 20 k-points): 12 s (bands at 9 k-points) and 17 s (bands at 46 k-points) on 16 vCPUs.", "r²SCAN+rVV10 single point with band energies (20 atoms, 20 k-points, bands at 8 k-points): 29 s on 4 vCPUs (AMD EPYC).", "r²SCAN+rVV10+SOC single point with band energies (20 atoms, 12 k-points, bands at 9 k-points): 25 s on 16 vCPUs (AMD EPYC).", "Together these used 27 vCPU-minutes."]}}